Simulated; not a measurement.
{"formula": "RbHSeO4", "space_group": "P2_12_12_1", "property": "lattice thermal conductivity", "of": {"temperature_K": 600}, "method": {"name": "the phonons' Boltzmann equation with three-phonon, four-phonon and isotope scattering, and wave-like tunnelling between branches, on forces from r²SCAN", "program": "The DFT code, phono3py 4.13 and FourPhonon 1.3, with our own scripts for the force constants", "known_error": "In our tests near 300 K, some in PBEsol, crystals that were too anharmonic for this method or had imaginary modes came out at 0.3 to 4 times the measured value."}, "notes": ["The crystal is taken as perfectly ordered, and any mixing of its elements on one kind of site, as in a solid solution, would usually lower the conductivity, and greatly if their masses differ widely.", "Wavevectors q are in the reciprocal axes of the conventional cell.", "The remaining notes are on the crystal's structure and ground state.", "The gap in r²SCAN is typically 20 to 30% too narrow, by our tests."], "caution": "Some of these results are doubtful; see the notes after them.", "values": {"conductivity_W_per_m_K": null}, "structure": {"cell": {"a": 4.596, "b": 7.524, "c": 12.95}, "sites": [["Rb", "4a", 0.1817, 0.0493, 0.3777], ["H", "4a", 0.2176, 0.828, 0.6133], ["Se", "4a", 0.2307, 0.4613, 0.8746], ["O", "4a", 0.0166, 0.6727, 0.3299], ["O", "4a", 0.0292, 0.8202, 0.5722], ["O", "4a", 0.078, 0.5751, 0.7832], ["O", "4a", 0.1575, 0.4188, 0.4709]], "relaxed_in": "r²SCAN", "starting_structure": "a calculated one from the Materials Project"}, "ground_state": {"method": "r²SCAN", "program": "dft", "energy_above_hull_meV_per_atom": 0, "magnetic_order": "none"}, "notes_on_the_results": {"notes": ["The conductivity isn't settled, since at 600 K the calculated widths of its phonons are on average 33.8% of their frequencies, counting none as over 100%, and we trust this perturbation theory only up to 8%. Without four-phonon scattering, whose calculated rates are unsure once they are so high, the mean width would be 8.9%. The fitted force constants give no imaginary phonon.", "The solution itself came to 1.02 W/(m K), as a mean over directions. That and the figures below may be far off, and count as no values. In our tests, crystals that were too anharmonic mostly came out at 0.4 to 0.9 times their measured conductivities, but CuI at 4 times. The force constants were fitted to the forces in 70 randomly displaced supercells, with Born charges found by perturbation theory with r²SCAN.", "By direction, the solution came to 1.42 W/(m K) along a, 0.64 along b and 1.00 along c.", "The heat capacity is 2.19 MJ/(m³ K). In displacements as large as classical thermal motion's, the cubic forces are 24% of the harmonic ones. The strongest bonds set that figure, which says little of a loosely held atom. Over all the modes, most of which carry little heat, the phonons' widths are on average 33.8% of their frequencies, and would be 8.9% without four-phonon scattering. Four-phonon collisions make 56% of the scattering of those that carry the heat.", "Half of the heat is carried by phonons below 37 cm⁻¹, and nine tenths below 375, in a spectrum that reaches 2850 and whose widest gap runs from 1276 to 2715. Half is carried by free paths of over 0.69 nm, in modes that hold 1.6% of the heat capacity. Half is carried by phonons that are faster than 1.4 km/s, and half by those that live longer than 0.51 ps. These medians follow whichever modes still carry the heat, so more scattering can raise them. Those figures are of the mean over directions. In the worst one, half of the heat is carried by modes that hold 0.32% of the heat capacity, and the carriers' velocities have a median component that way of 1.4 km/s, and their lifetimes a median of 0.98 ps. In the best, those are 2.9%, 1.2 km/s and 0.32 ps.", "By frequency, in steps of 50 cm⁻¹ from zero, the shares of the heat are 57, 13, 2, 5, 1, 0, 11, 6 and 3%, with 3% above 450. By branch, counted from the lowest at each wavevector, the first 6 carry 19, 16, 11, 5, 3 and 2%, and the other 78 together 44%.", "These are the 8 modes with the largest shares of the heat on this mesh of 231 wavevectors, each with its number of equivalent wavevectors, its frequency, speed and lifetime, and their joint share: branch 2 at q = (0, 1/7, 0), ×2, 10 cm⁻¹, 1.4 km/s, 15 ps, 3.4%; branch 3 at q = (1/11, 1/7, 0), ×4, 27 cm⁻¹, 2.9 km/s, 1.4 ps, 2.6%; branch 1 at q = (0, 1/7, 0), ×2, 7 cm⁻¹, 1.4 km/s, 12 ps, 2.5%; branch 1 at q = (1/11, 1/7, 1/3), ×8, 22 cm⁻¹, 1.7 km/s, 1.8 ps, 2.5%; branch 4 at q = (0, 0, 1/3), ×2, 29 cm⁻¹, 3.0 km/s, 1.5 ps, 2.4%; branch 2 at q = (1/11, 1/7, 1/3), ×8, 23 cm⁻¹, 2.1 km/s, 1.1 ps, 2.3%; branch 3 at q = (1/11, 0, 0), ×2, 23 cm⁻¹, 3.2 km/s, 1.7 ps, 2.2%; branch 2 at q = (1/11, 1/7, 0), ×4, 19 cm⁻¹, 2.1 km/s, 1.7 ps, 1.7%. The modes nearest Γ also stand for the longer waves that the mesh misses, so their shares, and those of the lowest frequencies, depend on the mesh. The four-phonon rates are sampled at random, so the lifetime and share of a mode that is scattered mostly that way can be far off.", "It would be 18% higher without four-phonon scattering, the same with one isotope of each element, and the same by relaxation times. Tunnelling between modes gives 90% of it, or 0.91 W/(m K), which is left out of the shares of the heat above. In grains of 100 nm, whose walls scatter every phonon, it is 1.02 W/(m K), or 100% as much. That includes 0.91 W/(m K) of tunnelling, which was calculated again with the walls' scattering added to the modes' widths. Of the heat in those grains, tunnelling aside, half is carried below 38 cm⁻¹ and nine tenths below 376, and the lowest three branches carry 45%. With tunnelling, the conductivity within such a grain is 1.41 W/(m K) along a, 0.64 along b and 1.00 along c. Tunnelling isn't calculated again for the mean values without four-phonon scattering and with one isotope of each element, but is held at 0.91 W/(m K).", "By the fitted force constants, the lowest optical mode at Γ is 25 cm⁻¹, moving the atoms mostly along b, with 39% of its kinetic energy on Rb, 34% on Se and 26% on O; and the lowest mode of the waves that double the cell, at q = (0, 0, 1/2), is 15 cm⁻¹, moving the atoms mostly along b, with 38% of its kinetic energy on Rb, 34% on Se and 27% on O. Under 40 cm⁻¹ the fit can be off by tens of cm⁻¹, and can hide a weak instability. A mode can be low because its atoms are heavy, so these shares needn't show which atom is held most loosely.", "At 600 K its phonons are strongly damped. Heat then also shifts their frequencies, which is left out, and can change the value by a third or more. The widths and the four-phonon share may be too high, and the conductivity too low, since the crystal has stiff bonds, with phonons up to 2850 cm⁻¹, and where such bonds swing, as in a molecular ion, this method can overstate four-phonon scattering. Hydrogen's zero-point motion is large, and its effect on the force constants is left out. In our test, r²SCAN gave LiH 1.5 times its measured conductivity, and NaH 3 times a pressed pellet's.", "In its harmonic spectrum, by frozen waves, a mode at Γ or on the zone's boundary is too soft, beside the calculation's noise, to be sure of its frequency or that it's real."]}, "run_times": {"this_property": ["Drawing of randomly displaced supercells: 3 s on 4 vCPUs (AMD EPYC).", "r²SCAN single point, 66 runs: from 10 s (84 atoms, 3 k-points) to 61 s (140 atoms, 6 k-points) on 16 vCPUs, summing to 24 min.", "r²SCAN single point, 8 runs (84 atoms, 2 k-points): 23 to 27 s each on 4 vCPUs (Intel Xeon), summing to 3.3 min.", "r²SCAN DFPT permittivity and Born charges with their ground state (28 atoms, 24 k-points, further k-points of its own for the field's response): 27 s on 16 vCPUs (Intel Xeon).", "phono3py and FourPhonon, phonon Boltzmann transport with three-phonon scattering and randomly sampled four-phonon processes, after a fit of force constants to given forces (28 atoms, 231 three-phonon q-points): 6.5 min on 16 vCPUs (AMD EPYC).", "Together these used 8.6 vCPU-hours."]}}